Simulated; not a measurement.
{"formula": "SmBr3", "space_group": "Cmcm", "property": "shifts of the vibrations at Γ with pressure", "method": {"name": "harmonic modes at Γ, from force constants by displacements in r²SCAN+rVV10, in cells with 2% less and more volume, with the shape and atoms relaxed", "program": "Our DFT code, with our own scripts for the modes and their slopes", "known_error": "In our tests on 14 insulators without moments, half of 62 measured slopes, all under 10 cm⁻¹ per GPa, were met within 0.4, and nine in ten within 1.1."}, "notes": ["A Grüneisen parameter is −d ln ν/d ln V, and a slope is that times the frequency over the bulk modulus, both at zero pressure and 0 K.", "In our tests, two codes' Grüneisen parameters differed by up to 0.15 for lines above 170 cm⁻¹, and mostly by up to 0.4 for those from 90 to 150, and none under 90 was compared. For a line near 90 cm⁻¹ that pressure softens fast, they were −5.9 and −4.4.", "Polar modes are taken at their transverse frequencies.", "Our tests of these vibrations against measurement had no crystal with a partly filled 4f shell in the core.", "The remaining notes are on the crystal's structure and ground state.", "Only estimates put some other structures of this formula higher, so one may still be lower. They rest partly on a stored DFT result in VASP's r²SCAN+rVV10, shifted by a fit to the scale of our DFT code's r²SCAN+rVV10, and partly on a structure that a learned potential relaxed, and DFT didn't.", "Sm is calculated as trivalent, with its 4f electrons held in the core, so their moment and levels are left out. Its PAW file is pslibrary's, regenerated with an added f projector that was set by agreement with VASP.", "Sm's empty 4f level may really lie below the conduction band, and narrow the gap.", "The gap in r²SCAN+rVV10 is usually too narrow, unless a real 4f level lies inside it."], "structure": {"cell": {"a": 4.03, "b": 12.712, "c": 9.103}, "sites": [["Sm", "4c", 0, 0.2428, 0.25], ["Br", "4c", 0, 0.582, 0.25], ["Br", "8f", 0, 0.1458, 0.5657]], "relaxed_in": "r²SCAN+rVV10", "starting_structure": "a calculated one from the Materials Project"}, "values": {"highest_mode_slope_cm-1_per_GPa": 0.1, "highest_mode_gruneisen_parameter": 0.01, "least_gruneisen_parameter_of_modes_from_50_cm-1": 0.01, "modes": [{"frequency_cm-1": 55, "symmetry": "Ag", "allowed_in": "Raman", "gruneisen_parameter": 1.3, "slope_cm-1_per_GPa": 3.3, "kinetic_energy_and_motion": "Sm 59%, Br 41%"}, {"frequency_cm-1": 66, "symmetry": "B1g", "allowed_in": "Raman", "gruneisen_parameter": 0.8, "slope_cm-1_per_GPa": 2.3, "kinetic_energy_and_motion": "Sm 65%, Br 35%"}, {"frequency_cm-1": 68, "symmetry": "B3g", "allowed_in": "Raman", "gruneisen_parameter": 1.6, "slope_cm-1_per_GPa": 5.0, "kinetic_energy_and_motion": "Br 89%"}, {"frequency_cm-1": 77, "symmetry": "B1u", "allowed_in": "infrared", "gruneisen_parameter": 2.2, "slope_cm-1_per_GPa": 7.8, "kinetic_energy_and_motion": "Br 98%"}, {"frequency_cm-1": 88, "symmetry": "Au", "allowed_in": "neither Raman nor infrared", "gruneisen_parameter": 1.4, "slope_cm-1_per_GPa": 5.6, "kinetic_energy_and_motion": "Br 100%"}, {"frequency_cm-1": 93, "symmetry": "B3g", "allowed_in": "Raman", "gruneisen_parameter": 1.5, "slope_cm-1_per_GPa": 6.1, "kinetic_energy_and_motion": "Br 61%, Sm 39%"}, {"frequency_cm-1": 94, "symmetry": "B1u", "allowed_in": "infrared", "gruneisen_parameter": 0.8, "slope_cm-1_per_GPa": 3.3, "kinetic_energy_and_motion": "Br 63%, Sm 37%"}, {"frequency_cm-1": 112, "symmetry": "B1g", "allowed_in": "Raman", "gruneisen_parameter": 0.9, "slope_cm-1_per_GPa": 4.6, "kinetic_energy_and_motion": "Br 100%"}, {"frequency_cm-1": 118, "symmetry": "B3g", "allowed_in": "Raman", "gruneisen_parameter": 1.0, "slope_cm-1_per_GPa": 5.1, "kinetic_energy_and_motion": "Br 99%"}, {"frequency_cm-1": 118, "symmetry": "B2g", "allowed_in": "Raman", "gruneisen_parameter": 0.9, "slope_cm-1_per_GPa": 4.7, "kinetic_energy_and_motion": "Br 100%"}, {"frequency_cm-1": 120, "symmetry": "B3u", "allowed_in": "infrared", "gruneisen_parameter": 1.2, "slope_cm-1_per_GPa": 6.5, "kinetic_energy_and_motion": "Br 81%, Sm 19%"}, {"frequency_cm-1": 124, "symmetry": "B2u", "allowed_in": "infrared", "gruneisen_parameter": 1.1, "slope_cm-1_per_GPa": 6.2, "kinetic_energy_and_motion": "Br 88%"}, {"frequency_cm-1": 132, "symmetry": "B3u", "allowed_in": "infrared", "gruneisen_parameter": 0.7, "slope_cm-1_per_GPa": 4.0, "kinetic_energy_and_motion": "Br 57%, Sm 43%; stretches Sm–Br"}, {"frequency_cm-1": 139, "symmetry": "Ag", "allowed_in": "Raman", "gruneisen_parameter": 0.8, "slope_cm-1_per_GPa": 4.9, "kinetic_energy_and_motion": "Br 88%"}, {"frequency_cm-1": 143, "symmetry": "B1g", "allowed_in": "Raman", "gruneisen_parameter": 0.8, "slope_cm-1_per_GPa": 5.0, "kinetic_energy_and_motion": "Br 65%, Sm 35%; stretches Sm–Br"}, {"frequency_cm-1": 146, "symmetry": "B1u", "allowed_in": "infrared", "gruneisen_parameter": 0.9, "slope_cm-1_per_GPa": 6.0, "kinetic_energy_and_motion": "Br 77%, Sm 23%; stretches Sm–Br"}, {"frequency_cm-1": 159, "symmetry": "Ag", "allowed_in": "Raman", "gruneisen_parameter": 0.4, "slope_cm-1_per_GPa": 2.7, "kinetic_energy_and_motion": "Br 99%"}, {"frequency_cm-1": 167, "symmetry": "B3g", "allowed_in": "Raman", "gruneisen_parameter": 0.7, "slope_cm-1_per_GPa": 5.4, "kinetic_energy_and_motion": "Br 51%, Sm 49%; stretches Sm–Br"}, {"frequency_cm-1": 171, "symmetry": "B2u", "allowed_in": "infrared", "gruneisen_parameter": 0.43, "slope_cm-1_per_GPa": 3.3, "kinetic_energy_and_motion": "Br 100%; stretches Sm–Br"}, {"frequency_cm-1": 172, "symmetry": "Ag", "allowed_in": "Raman", "gruneisen_parameter": 0.58, "slope_cm-1_per_GPa": 4.5, "kinetic_energy_and_motion": "Br 72%, Sm 28%; stretches Sm–Br"}, {"frequency_cm-1": 177, "symmetry": "B2u", "allowed_in": "infrared", "gruneisen_parameter": 0.01, "slope_cm-1_per_GPa": 0.1, "kinetic_energy_and_motion": "Br 50%, Sm 50%; stretches Sm–Br"}], "bulk_modulus_GPa": 22, "percent_change_of_axes_for_1_percent_of_volume": {"a": 0.08, "b": 0.73, "c": 0.19}}, "ground_state": {"method": "r²SCAN+rVV10", "program": "our DFT code", "energy_above_hull_meV_per_atom": 0, "magnetic_order_without_4f_moments": "none"}, "notes_on_the_results": {"notes": ["A separate calculation of its harmonic spectrum, by frozen waves, found no imaginary mode at its own wavevectors."]}, "run_times": {"this_property": ["Our DFT code, r²SCAN+rVV10 relaxation in a fixed cell, 6 runs (8 atoms, 162 k-points): from 9 s (1 step) to 14 s (4 steps) on 16 vCPUs (AMD EPYC), summing to 66 s.", "Our DFT code, r²SCAN+rVV10 finite-difference Γ-point phonons with their ground state, 3 runs (8 atoms, 40 k-points): 2.3 to 3.0 min each on 16 vCPUs (Intel Xeon), summing to 7.8 min.", "Together these used 2.4 vCPU-hours."]}}